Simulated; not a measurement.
{"formula": "Zn2Ti3O8", "space_group": "P4_332", "property": "thermal expansion", "method": {"name": "the quasi-harmonic approximation to first order (Grüneisen's relation), by finite displacements in r²SCAN", "program": "The DFT code for the forces and stresses, with our own scripts for the phonons and their sums", "known_error": "In our test of r²SCAN on 31 insulators without moments, mostly simple and all bonded in three dimensions, the mean coefficient near 300 K was typically 9% from the measured one, and nine in ten were within 20%."}, "notes": ["The phonons are frozen waves at one special wavevector, in a supercell of 104 atoms, with the crystal pulled and pushed by up to 0.8%.", "The modes and the stiffness are kept as at 0 K, so above 300 K a real crystal's coefficient usually rises further than these do.", "The full quasi-harmonic approximation, which lets the crystal soften as it swells and here, as a simplification, takes each frequency as a straight line in the strain, tends to overshoot in insulators.", "The listed modes are at the volume of 0 K, and their Grüneisen parameters are for pressure from all sides. A single mode's is less sure than a group's, above all at a low frequency.", "Left out are defects, melting and other changes of phase, and any anharmonicity beyond the modes' shift with strain.", "A mean coefficient is over the directions, and at one temperature unless a range is named. The bulk moduli are Reuss's bound. Those at 0 and 300 K are the static lattice's at those temperatures' volumes, so they have only the softening that comes from swelling. The modes are grouped by frequency, and their Grüneisen parameters are weighted by heat capacity. Those, the thermal pressures and any compliances are at the volume of 0 K with zero-point motion, and the mean coefficient is the thermal pressure over three times the modulus there.", "The remaining notes are on the crystal's structure and ground state.", "In a wide-gap oxide of Ti, V, Nb, Ta, Mo or W, the gap in r²SCAN is typically 0 to 15% below the measured edge of absorption, by our tests."], "caution": "Some of these results are doubtful; see the notes after them.", "values": {"mean_linear_expansion_at_300_K_1e-6_per_K": 5.7, "mean_linear_expansion_by_temperature_1e-6_per_K": {"100 K": null, "200 K": 4.2, "300 K": 5.7, "400 K": 6.6, "500 K": 7.0, "700 K": 7.5, "1000 K": 7.8, "1300 K": 7.9}, "mean_linear_expansion_from_300_to_1000_K_1e-6_per_K": 7.2, "fully_quasi_harmonic_expansion_at_300_K_1e-6_per_K": 5.8, "mean_gruneisen_parameter_at_300_K": 0.87, "mean_frequency_by_third_of_the_modes_cm-1": {"lowest": 164, "middle": 358, "highest": 607}, "gruneisen_parameter_by_third_of_the_modes": {"lowest": 0.6, "middle": 1.1, "highest": 1.1}, "part_of_mean_expansion_by_third_of_the_modes_1e-6_per_K": {"lowest": 1.6, "middle": 2.5, "highest": 1.7}, "thermal_pressure_at_300_K_MPa_per_K": 2.4, "zero_point_swelling_percent_of_volume": 0.72, "volume_at_300_K_Å3_per_atom": 11.41, "density_at_300_K_g_per_cm3": 4.51, "static_bulk_modulus_GPa": 140, "bulk_modulus_at_0_K_GPa": 138, "bulk_modulus_at_300_K_GPa": 137, "heat_capacity_at_constant_pressure_at_300_K_J_per_K_mol_atoms": 18.8, "specific_heat_at_300_K_J_per_g_K": 0.607, "calculated_wavevectors": [{"at": "M", "modes_as_cm-1_and_gruneisen_parameter": [[69, -1.1], [69, -1.1], [82, -0.5], [82, -0.5], [91, -0.3], [91, -0.3], [117, 0.1], [117, 0.1], [117, 0.2], [117, 0.2], [125, 0.6], [125, 0.6], [131, 0.8], [131, 0.8], [132, 0.7], [132, 0.7], [133, 2.0], [133, 2.0], [135, 1.5], [135, 1.5], [154, 0.9], [154, 0.9], [157, 1.1], [157, 1.1], [158, 0.8], [158, 0.8], [162, 0.8], [162, 0.8], [169, 0.6], [169, 0.6], [169, 1.0], [169, 1.0], [184, 0.79], [184, 0.79], [186, 0.62], [186, 0.62], [210, 0.79], [210, 0.79], [213, 0.64], [213, 0.64], [223, 0.27], [223, 0.27], [224, 0.16], [224, 0.16], [226, 0.81], [226, 0.81], [228, 0.31], [228, 0.31], [228, 0.65], [228, 0.65], [244, 0.52], [244, 0.52], [256, -0.13], [256, -0.13], [262, 0.73], [262, 0.73], [264, 0.47], [264, 0.47], [279, 0.75], [279, 0.75], [298, 1.33], [298, 1.33], [307, 0.96], [307, 0.96], [310, 1.64], [310, 1.64], [313, 1.53], [313, 1.53], [335, 0.93], [335, 0.93], [342, 1.0], [342, 1.0], [344, 1.51], [344, 1.51], [353, 1.33], [353, 1.33], [353, 0.83], [353, 0.83], [358, 1.53], [358, 1.53], [367, 1.8], [367, 1.8], [383, 1.32], [383, 1.32], [396, 1.28], [396, 1.28], [398, 1.52], [398, 1.52], [405, 1.23], [405, 1.23], [413, 0.97], [413, 0.97], [417, 0.84], [417, 0.84], [423, 1.04], [423, 1.04], [426, 1.25], [426, 1.25], [431, 0.89], [431, 0.89], [444, 1.53], [444, 1.53], [446, 0.91], [446, 0.91], [453, 0.93], [453, 0.93], [459, 0.87], [459, 0.87], [461, 0.91], [461, 0.91], [465, 1.03], [465, 1.03], [488, 1.22], [488, 1.22], [533, 1.39], [533, 1.39], [534, 1.38], [534, 1.38], [541, 1.44], [541, 1.44], [548, 1.36], [548, 1.36], [554, 1.39], [554, 1.39], [561, 1.41], [561, 1.41], [568, 1.3], [568, 1.3], [606, 1.33], [606, 1.33], [630, 1.19], [630, 1.19], [630, 1.07], [630, 1.07], [633, 1.08], [633, 1.08], [659, 1.05], [659, 1.05], [677, 0.99], [677, 0.99], [680, 1.06], [680, 1.06], [697, 0.71], [697, 0.71], [704, 0.75], [704, 0.75], [709, 0.88], [709, 0.88], [720, 0.84], [720, 0.84], [733, 0.69], [733, 0.69], [761, 0.65], [761, 0.65], [782, 0.66], [782, 0.66]]}]}, "measured": ["Measured: density 4.52 g/cm³ (ordered spinel, X-ray density)."], "structure": {"cell": {"a": 8.375}, "sites": [["Zn", "8c", 0.2565, 0.2565, 0.2565], ["Ti", "12d", 0.125, 0.3628, 0.8872], ["O", "8c", 0.3916, 0.3916, 0.3916], ["O", "24e", 0.1071, 0.1397, 0.3911]], "relaxed_in": "r²SCAN", "starting_structure": "a calculated one from the Open Quantum Materials Database"}, "ground_state": {"method": "r²SCAN", "program": "dft", "energy_above_hull_meV_per_atom": 0, "magnetic_order": "none"}, "notes_on_the_results": {"notes": ["As a check, another set that samples the zone more coarsely (one special wavevector, in a supercell of 104 atoms) gives a mean coefficient of 5.7 × 10⁻⁶/K and a mean Grüneisen parameter of 0.86. Both sets were chosen by the learned potentials PET-OMAD and PET-MAD, which give 4.6 and 5.5 × 10⁻⁶/K for the mean coefficient, on structures that the potentials relaxed and DFT didn't.", "At 100 K these wavevectors give a mean coefficient of 1.6 × 10⁻⁶/K, which may be far off and isn't counted as a result, since they stand poorly for the lowest modes.", "In the coarser set of wavevectors, the Grüneisen parameters of the groups of modes differ by up to 0.02, and their mean frequencies by up to 1%.", "Modes with a negative Grüneisen parameter cancel 4% of what the rest adds to the mean coefficient. In the coarser set that share is 5%.", "In DFT the crystal has no imaginary mode at the wavevectors that were calculated for these numbers, near the volume that zero-point motion gives it. It is stable throughout the zone in the learned potentials PET-OMAD, PET-MAD and PET-OMat, on structures that the potentials relaxed and DFT didn't.", "A separate calculation of its harmonic spectrum, by frozen waves, found no imaginary mode at its own wavevectors.", "The remaining notes are on the crystal's structure and ground state.", "Learned potentials relaxed some other structures of this formula and put them higher, and DFT didn't calculate them, so one may still be lower."]}, "run_times": {"this_property": ["The learned potential PET-OMAD, relaxation, and quasi-harmonic phonons in supercells (52-atom unit cell): 4.8 min on 16 vCPUs (Intel Xeon).", "The learned potential PET-MAD, relaxation, and quasi-harmonic phonons in supercells (52-atom unit cell): 5.6 min on 16 vCPUs (AMD EPYC).", "The learned potential PET-OMat, relaxation, and quasi-harmonic phonons in supercells (52-atom unit cell): 5.6 min on 16 vCPUs (AMD EPYC).", "r²SCAN single point, 18 runs (52 atoms, 54 k-points): 44 s to 1.8 min each on 4 vCPUs (AMD EPYC), summing to 21 min.", "r²SCAN single point, 54 runs (104 atoms): from 62 s (18 k-points) to 2.3 min (3×3×3 k-mesh) on 16 vCPUs (AMD EPYC), summing to 82 min.", "Together these used 28 vCPU-hours."]}}